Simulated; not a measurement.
{"formula": "SbSI", "space_group": "Pnma", "property": "the elastic constants, and the bulk, shear and Young's moduli", "method": {"name": "small strains, starting from the crystal as relaxed in vdW-DF3-opt2", "program": "VASP 6.6.1", "run_in": "vdW-DF3-opt2", "as_run": ["VASP strained the relaxed crystal, in vdW-DF3-opt2."], "by_quantity": ["bulk modulus: vdW-DF3-opt2, Hill's mean"], "in_general": "The cell is strained slightly along each independent direction, its atoms are relaxed, and the elastic constants are read from the stresses, in the ground state's own method and magnetic order. The moduli are Hill's means for a dense polycrystal at 0 K. They say how a perfect crystal gives at first, and nothing of when it yields or breaks. Our DFT code, VASP or ABINIT gives the forces and stresses, and our own scripts fit the constants to them. Outside our DFT code they also relax the atoms, and they correct VASP's stress for its cutoff.", "caveats": ["The moduli of chains, molecules or separate atoms can depend strongly on how dispersion forces are treated. In our tests on seven such crystals, rVV10 multiplied r²SCAN's bulk modulus by 1.0 to 2.1, most in a noble gas and least in those with hydrogen bonds."]}, "notes": ["VASP strained the relaxed crystal, in vdW-DF3-opt2.", "The moduli of chains, molecules or separate atoms can depend strongly on how dispersion forces are treated. In our tests on seven such crystals, rVV10 multiplied r²SCAN's bulk modulus by 1.0 to 2.1, most in a noble gas and least in those with hydrogen bonds."], "structure": {"cell": {"a": 8.512, "b": 4.083, "c": 10.179}, "sites": [["Sb", "4c", 0.124, 0.25, 0.1235], ["S", "4c", 0.3428, 0.25, 0.452], ["I", "4c", 0.0096, 0.25, 0.6706]], "relaxed_in": "vdW-DF3-opt2", "starting_structure": "a measured one from the Crystallography Open Database"}, "values": {"bulk_modulus_in_GPa": 22, "shear_modulus_in_GPa": 12, "Young's_modulus_in_GPa": 32}, "notes_on_the_results": {"notes": ["Elastic constants in GPa (atoms relaxed under strains of about 1%, x along a and y in the plane of a and b): C₁₁ = 34.8, C₁₂ = 11.9, C₁₃ = 10.3, C₂₂ = 61.7, C₂₃ = 18.8, C₃₃ = 33.6, C₄₄ = 23.7, C₅₅ = 6.2, C₆₆ = 10.0.", "A polycrystal, by Hill's mean: bulk modulus 22.5 GPa, shear modulus 12.5 GPa, Young's modulus 31.6 GPa, Poisson's ratio 0.27."]}, "run_times": {"this_calculation": ["The learned potential PET-OMat, finite-difference Hessian to precondition DFT's relaxation, 7 runs (12 atoms): 7 to 10 s each on 4 vCPUs (AMD EPYC), summing to 65 s.", "VASP, vdW-DF3-opt2 relaxation in a fixed cell for the elastic constants, 7 runs (12 atoms, 60 k-points): from 2.3 min (2 steps) to 4.8 min (3 steps) on 16 vCPUs (AMD EPYC), summing to 25 min.", "Together these used 6.9 vCPU-hours."]}}